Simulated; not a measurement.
{"formula": "C24H30S2Se4", "space_group": "P-1", "property": "relaxed structure and formation energy", "method": {"name": "r²SCAN+rVV10", "program": "dft", "known_error": "On molecular and organic crystals with hydrogen in our tests, none with a Hubbard U, it put 14 formation energies 0.1 eV per atom below their measured enthalpies, and made volumes 5% too small, on average. Its competing phases and elements may have used any of our builds. Put on one zero, their energies agreed within 0.13 meV per atom in nine of ten, but about one magnetic run in fifty ended in another state."}, "notes": ["The hull is built from a list of measured and predicted phases of these elements, in the same method. Most of those were relaxed by a learned potential and then loosely by DFT, which in a few left the potential's cell as it was.", "The formation energy leaves out zero-point energy, which matters with so much hydrogen.", "The cohesive energy is relative to free atoms, and not to free molecules.", "An organic compound can lie far above the hull and still keep, since its bonds change only over high barriers.", "The groups are judged by their atoms' distances, and leave out bonds to metals.", "A label such as C1 counts that element's sites, in the structure's order.", "Our list of phases has no other structure of this formula, so none was compared."], "caution": "Some of these results are doubtful; see the notes after them.", "structure": {"cell": {"a": 8.002, "b": 8.756, "c": 9.428, "alpha": 71.18, "beta": 71.12, "gamma": 86.2}, "sites": [["C", "2i", 0.0073, 0.4082, 0.2062], ["C", "2i", 0.0543, 0.2901, 0.4706], ["C", "2i", 0.0509, 0.4991, 0.05], ["C", "2i", 0.0963, 0.3969, 0.3181], ["C", "2i", 0.138, 0.2054, 0.7238], ["C", "2i", 0.163, 0.3081, 0.5565], ["C", "2i", 0.2256, 0.1274, 0.9694], ["C", "2i", 0.2696, 0.2367, 0.7983], ["C", "2i", 0.2899, 0.4296, 0.4673], ["C", "2i", 0.2971, 0.0431, 0.226], ["C", "2i", 0.3479, 0.1533, 0.0548], ["C", "2i", 0.4156, 0.0714, 0.3138], ["H", "2i", 0.0037, 0.2206, 0.7967], ["H", "2i", 0.0525, 0.801, 0.4798], ["H", "2i", 0.0891, 0.1465, 0.0346], ["H", "2i", 0.1403, 0.078, 0.7293], ["H", "2i", 0.1595, 0.0632, 0.2869], ["H", "2i", 0.2272, 0.0006, 0.973], ["H", "2i", 0.2681, 0.3634, 0.7941], ["H", "2i", 0.3008, 0.9166, 0.2286], ["H", "2i", 0.3457, 0.2797, 0.0521], ["H", "2i", 0.3749, 0.9953, 0.4375], ["H", "2i", 0.3871, 0.4738, 0.5027], ["H", "2i", 0.4044, 0.2169, 0.73], ["H", "2i", 0.4115, 0.1968, 0.3129], ["H", "2i", 0.4849, 0.1336, -0.0084], ["H", "2i", 0.4474, 0.9547, 0.7411], ["Se", "2i", 0.2077, 0.7216, 0.7055], ["Se", "2i", 0.2599, 0.638, 0.9502], ["S", "2i", 0.2764, 0.5217, 0.2815]], "relaxed_in": "r²SCAN+rVV10", "before_relaxation": {"source": "a measured one from the Crystallography Open Database", "space_group": "P-1", "cell": {"a": 8.088, "b": 8.92, "c": 9.458, "alpha": 71.49, "beta": 71.93, "gamma": 86.92}, "sites": [["C", "2i", 0.0066, 0.4109, 0.2052], ["C", "2i", 0.0505, 0.295, 0.4702], ["C", "2i", 0.0502, 0.4992, 0.0509], ["C", "2i", 0.0949, 0.398, 0.3192], ["C", "2i", 0.1343, 0.206, 0.724], ["C", "2i", 0.1611, 0.3078, 0.5567], ["C", "2i", 0.221, 0.128, 0.97], ["C", "2i", 0.2649, 0.236, 0.8009], ["C", "2i", 0.2893, 0.4228, 0.4691], ["C", "2i", 0.2946, 0.0416, 0.2251], ["C", "2i", 0.3425, 0.1522, 0.0569], ["C", "2i", 0.4123, 0.0666, 0.3149], ["H", "2i", 0.0184, 0.2213, 0.7865], ["H", "2i", 0.0445, 0.7772, 0.4879], ["H", "2i", 0.1029, 0.1454, 0.0264], ["H", "2i", 0.1382, 0.0961, 0.7275], ["H", "2i", 0.1753, 0.0574, 0.2799], ["H", "2i", 0.2243, 0.0189, 0.9707], ["H", "2i", 0.263, 0.3456, 0.7984], ["H", "2i", 0.3005, 0.9331, 0.2242], ["H", "2i", 0.3389, 0.2608, 0.0575], ["H", "2i", 0.3719, 0.9977, 0.4213], ["H", "2i", 0.3737, 0.4492, 0.5064], ["H", "2i", 0.3814, 0.2172, 0.7422], ["H", "2i", 0.4099, 0.1746, 0.3139], ["H", "2i", 0.4608, 0.1347, 0.0012], ["H", "2i", 0.4707, 0.9569, 0.7339], ["Se", "2i", 0.2056, 0.7178, 0.7102], ["Se", "2i", 0.2592, 0.6341, 0.9519], ["S", "2i", 0.2793, 0.5139, 0.2829]]}}, "values": {"formation_energy_eV_per_atom": -0.034, "energy_above_hull_meV_per_atom": 127, "cohesive_energy_eV_per_atom": 4.57, "band_gap_eV": 1.12, "gap_is_direct": false, "least_direct_gap_eV": 1.15, "density_g_per_cm3": 1.96, "volume_Å3_per_atom": 9.85, "magnetic_order": "none", "covalent_groups_of_non_metals_per_formula_unit": {"C24H30S2Se4": 1}, "dimensions_of_bonding": 0, "is_polar": false, "nearest_neighbours_Å": {"C–H": 1.08, "C–C": 1.37, "C–S": 1.71, "C–Se": 1.91}, "neighbours": {"C1 and C3": "2 C at 1.37 to 1.43 Å (124 to 130° apart) and 1 Se at 1.91 to 1.92 Å", "C2": "1 H at 1.08 Å and 2 C at 1.38 and 1.41 Å (C–C–C 115°)", "C4": "2 C at 1.38 and 1.43 Å (127° apart) and 1 S at 1.74 Å", "C5, C7, C8, C10 and C11": "2 H at 1.10 Å (105 to 106° apart) and 2 C at 1.50 to 1.52 Å (C–C–C 111 to 116°)", "C6": "3 C (1 at 1.37, 1 at 1.41 and 1 at 1.50 Å)", "C9": "1 H at 1.08 Å, 1 C at 1.37 Å and 1 S at 1.71 Å (C–C–S 113°)", "C12": "3 H at 1.09 Å and 1 C at 1.52 Å", "H1, H2, H3, H4, H5, H6, H7, H8, H9, H10, H11, H12, H13, H14 and H15": "1 C at 1.08 to 1.10 Å", "Se1 and Se2": "1 C at 1.91 to 1.92 Å and 1 Se at 2.35 Å (C–Se–Se 92°)", "S": "2 C at 1.71 and 1.74 Å (92° apart)"}, "lowest_mixture_of_other_formulas": [{"formula": "CH4", "space_group": "I-43m", "share_of_atoms": 0.625, "formation_energy_eV_per_atom": -0.258, "structure_is_from": "the Materials Project"}, {"formula": "C", "share_of_atoms": 0.275}, {"formula": "Se", "share_of_atoms": 0.067}, {"formula": "S", "share_of_atoms": 0.033}], "energy_above_that_mixture_meV_per_atom": 127}, "measured": ["Measured at 100 K: a = 8.088 Å, b = 8.920 Å, c = 9.458 Å, α = 71.49°, β = 71.93° and γ = 86.92° (Debnath et al., ACS applied materials & interfaces, 2016; COD 4516608). The relaxed volume is 3.8% smaller. In the measured cell, the relaxed fractional coordinates put every atom but H within 0.08 Å of its measured place, and every H within 0.24 Å. A measured place of H is often rough, above all where it was found with X-rays, which hardly see H and put it too near the atom that it is bonded to.", "Measured: volume 10.24 Å³/atom (100 K, diffraction)."], "notes_on_the_results": {"notes": ["DFT reaches this structure both by itself and after a learned potential has taken the relaxation's first steps. No distortion of lower symmetry was looked for, except any that an order of spins or orbitals brings, so the crystal may be unstable against one.", "The strongest bonds, judged by their lengths, form separate C₂₄H₃₀Se₄S₂ groups, and the shortest contact between those is H–H at 1.87 Å. Between atoms other than H it is C–Se at 3.47 Å.", "The formation energy is relative to graphite, H₂ molecules, trigonal Se and orthorhombic S₈.", "No moments survive from a start with parallel spins.", "The band gap is indirect, from the zone-boundary point k = (0.5, −0.5, 0) to the zone-boundary point k = (0, 0, 0.5). The least direct gap lies at the zone-boundary point k = (0.5, −0.5, 0). Here k is in the reciprocal axes of the conventional cell.", "In our tests on crystals of molecules, so narrow a gap in r²SCAN+rVV10 was typically 25 to 40% narrower than HSE06's, which may itself be too narrow."]}, "run_times": {"relaxation_and_ground_state": ["The learned potential PET-MAD, first guess at the structure, which DFT may not use (60 atoms): 37 s on 4 vCPUs (AMD EPYC).", "r²SCAN+rVV10 single point, 2 runs (60 atoms, 18 k-points, spin-polarised): 9 to 13 s each on 16 vCPUs.", "r²SCAN+rVV10 relaxation, 5 runs (60 atoms): from 10 s (18 k-points, 2 steps) to 66 s (18 k-points, 16 steps) on 16 vCPUs, summing to 2.3 min.", "r²SCAN+rVV10 single point with band energies, 3 runs (60 atoms, 18 k-points): from 9 s to 17 s (both of those: bands at 30 k-points) on 16 vCPUs, summing to 40 s.", "Together these used 55 vCPU-minutes."]}}